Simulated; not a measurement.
{"formula": "BaCaTi2O6", "space_group": "Amm2", "property": "elastic stiffness", "method": {"name": "r²SCAN, from the stresses under strains of about 1% with the atoms relaxed, at 0 K", "program": "dft", "known_error": "In our tests of r²SCAN on semiconductors and insulators without moments, the bulk modulus was typically 6% from the measured one (167 crystals), and the shear modulus 4%, mostly too high (57)."}, "notes": ["The constants are the independent ones, in Voigt's notation, with x along a and y in the plane of a and b.", "The first three moduli are a polycrystal's, as Hill's means of Reuss's and Voigt's bounds, and they give the sound speeds and the Debye temperature. The hydrostatic bulk modulus is a single crystal's, in the limit of zero pressure. The minimum conductivity is Cahill's estimate of what vibrations alone would carry in the same solid fully disordered, at high temperature, and isn't the crystal's.", "An elastically stable crystal can still have unstable vibrations.", "The remaining notes are on the crystal's structure and ground state.", "The gap in r²SCAN is typically 20 to 30% too narrow, by our tests."], "caution": "Some of these results are doubtful; see the notes after them.", "values": {"bulk_modulus_GPa": 101, "shear_modulus_GPa": 59.1, "young_modulus_GPa": 148, "poisson_ratio": 0.26, "elastically_stable": true, "elastic_constants_GPa": {"C11": 274, "C12": 103, "C13": 97.8, "C22": 253, "C23": 79.8, "C33": 76.3, "C44": 75.0, "C55": 82.2, "C66": 103}, "density_g_per_cm3": 4.82, "hydrostatic_bulk_modulus_GPa": 73.3, "bulk_modulus_bounds_GPa": [73.3, 129], "shear_modulus_bounds_GPa": [44.5, 73.6], "universal_anisotropy_index": 4.0, "bulk_over_shear_modulus": 1.72, "young_moduli_along_x_y_z_GPa": [149, 169, 32.8], "linear_compressibilities_along_x_y_z_per_TPa": [-1.89, -0.26, 15.8], "longitudinal_sound_speed_km_per_s": 6.11, "transverse_sound_speed_km_per_s": 3.5, "mean_sound_speed_km_per_s": 3.89, "debye_temperature_K": 496, "minimum_lattice_thermal_conductivity_W_per_m_K": 1.3}, "structure": {"cell": {"a": 3.828, "b": 7.652, "c": 8.689}, "sites": [["Ba", "2a", 0, 0, 0], ["Ca", "2a", 0, 0, 0.4378], ["Ti", "4e", 0.5, 0.2386, 0.7302], ["O", "2b", 0.5, 0, 0.2481], ["O", "2b", 0.5, 0, 0.7929], ["O", "4d", 0, 0.2444, 0.271], ["O", "4e", 0.5, 0.213, 0.5264]], "relaxed_in": "r²SCAN", "starting_structure": "a calculated one, made by putting other elements into a structure from the Materials Project or the Crystallography Open Database and relaxing it with the learned potential PET-OMat"}, "ground_state": {"method": "r²SCAN", "program": "dft", "energy_above_hull_meV_per_atom": 31, "magnetic_order": "none"}, "notes_on_the_results": {"notes": ["The crystal is so anisotropic that its polycrystal's moduli are only a rough guide."]}, "run_times": {"this_property": ["r²SCAN relaxation in a fixed cell for the elastic constants, 7 runs (10 atoms, 144 k-points): from 7 s (1 step) to 49 s (5 steps) on 4 vCPUs, summing to 3.0 min."]}}